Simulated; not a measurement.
{"formula": "Dy3Cu3Sb4", "space_group": "I-43d", "property": "effective masses", "method": {"name": "r²SCAN without spin–orbit coupling or phonons, as the bare bands' conductivity masses, averaged over each edge's carriers at 300 K", "program": "Our DFT code and BoltzTraP2 26.3.1", "known_error": "We have no test with 4f electrons in the core, and in our tests against HSE06 with spin–orbit coupling, r²SCAN's mean masses were 8% off for the electrons of 12 semiconductors and 13% off for the holes of nine, which were mostly too light."}, "notes": ["The distance to the next band is the least at one k-point, among the states within 0.1 eV of the edge.", "Spin–orbit coupling on its heavy atoms can change the masses markedly.", "Real 4f levels, which are left out, can lie within the gap, and then take the place of a band edge.", "Spin–orbit coupling splits a degenerate valence top, and in our tests on nine cubic crystals made the holes' density-of-states mass 1.8 times lighter.", "Coordinates of k are in the reciprocal axes of the conventional cell.", "The remaining notes are on the crystal's structure and ground state.", "Dy is calculated as trivalent, with its 4f electrons held in the core, so their moment and levels are left out. Its PAW file is pslibrary's, regenerated with an added f projector that was set by agreement with VASP.", "With spin–orbit coupling a gap in r²SCAN is usually too narrow, so it needn't be nearer the real one than the gap without.", "The ground state's values with spin–orbit coupling are our DFT code's without it, plus the changes that VASP finds in r²SCAN, since our DFT code can't add it with our PAW files that hold 4f electrons in the core."], "caution": "The crystal's structure or ground state is in some doubt; see the notes after the results.", "values": {"electron_mass_mₑ": 0.27, "electron_density_of_states_mass_mₑ": 0.41, "effective_density_of_conduction_states_at_300_K_per_cm3": 6.5e+18, "conduction_bottom_at": "Γ", "distance_to_the_next_conduction_band_eV": 0.0, "hole_mass_mₑ": 0.89, "hole_density_of_states_mass_mₑ": 4.0, "effective_density_of_valence_states_at_300_K_per_cm3": 2e+20, "valence_top_at": "near k = (0.24, 0.05, 0)", "distance_to_the_next_valence_band_eV": 0.0}, "structure": {"cell": {"a": 9.536}, "sites": [["Dy", "12a", 0.375, 0, 0.25], ["Cu", "12b", 0.875, 0, 0.25], ["Sb", "16c", 0.0787, 0.0787, 0.0787]], "relaxed_in": "r²SCAN", "starting_structure": "a calculated one from the Materials Project"}, "ground_state": {"method": "r²SCAN", "program": "our DFT code", "energy_above_hull_meV_per_atom": 0, "magnetic_order_without_4f_moments": "none"}, "notes_on_the_results": {"notes": ["Two bands meet at the conduction bottom, to within 5 meV.", "Two bands meet at the valence top, to within 5 meV.", "The remaining notes are on the crystal's structure and ground state.", "The ground state's band edges weren't searched for again with spin–orbit coupling, so its gap with that may be too wide.", "Without spin–orbit coupling, a narrow gap in r²SCAN of a compound of Sb, Te, Hg or Tl can be too wide as well as too narrow."]}, "run_times": {"this_property": ["Our DFT code, r²SCAN single point with band energies, 2 runs (20 atoms, 4×4×4 k-mesh): 22 s (bands at 1 k-point) and 32 s (bands at 10 k-points) on 4 vCPUs (AMD EPYC).", "Our DFT code, r²SCAN single point with band energies, 5 runs (20 atoms, 4×4×4 k-mesh): from 45 s (bands at 94 k-points) to 1.9 min (bands at 320 k-points) on 16 vCPUs (AMD EPYC), summing to 6.0 min.", "BoltzTraP2, band interpolation and Boltzmann transport (20 atoms, 5 bands, 262 irreducible k-points): 4 s on 4 vCPUs (Intel Xeon).", "Together these used 1.7 vCPU-hours."]}}